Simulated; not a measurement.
{"formula": "Lu4Hf3O12", "space_group": "P-1", "property": "vacancy", "of": {"defect": "Hf vacancy", "site": ["Hf", "2i", 0.1509, 0.6039, 0.3291], "charge": 0}, "method": {"name": "r²SCAN supercell, relaxed in a fixed cell", "program": "dft", "known_error": "In 25 pure metals the vacancy's energy was 0.3 eV from the measured one on average and up to 1.1 eV off, and five vacancies other than O's in compounds with a gap were 0.2 to 1.1 eV too low; no alloy or metallic compound was checked, and of magnetic compounds only two oxides, whose O vacancies were 0.3 and 0.9 eV too high."}, "notes": ["It is in a supercell of 114 atoms that repeats every 11.5 Å.", "In the compound the chemical potential of Hf is at most its element's, and wherever it is lower, the vacancy costs less by as much.", "Only the neutral defect was calculated, though in a crystal with a gap a charged one may cost less.", "An element's sites are numbered in the order in which the structure lists them.", "The values leave out spin–orbit coupling.", "The remaining notes are on the crystal's structure and ground state.", "The gap in r²SCAN is typically 20 to 30% too narrow, by our tests.", "With spin–orbit coupling a gap in r²SCAN is usually too narrow, so it needn't be nearer the real one than the gap without."], "caution": "Some of these results are doubtful; see the notes after them.", "structure": {"cell": {"a": 6.237, "b": 6.259, "c": 6.438, "alpha": 99.86, "beta": 98.75, "gamma": 99.48}, "sites": [["Lu", "2i", 0.3063, 0.1349, 0.6112], ["Lu", "2i", 0.3882, 0.6986, 0.8662], ["Hf", "1a", 0, 0, 0], ["Hf", "2i", 0.1509, 0.6039, 0.3291], ["O", "2i", 0.0284, 0.6771, 0.8864], ["O", "2i", 0.0822, 0.9185, 0.3075], ["O", "2i", 0.1721, 0.4267, 0.5736], ["O", "2i", 0.3157, 0.0699, 0.941], ["O", "2i", 0.4142, 0.5812, 0.1787], ["O", "2i", 0.4149, 0.8116, 0.5681]], "relaxed_in": "r²SCAN", "starting_structure": "a guess, made by putting other elements into another crystal's structure, and relaxing or resizing it with learned potentials"}, "values": {"formation_energy_with_its_atom_put_in_its_element_eV": 16.14, "the_same_with_no_atom_moved_eV": 18.33, "element_as": "hcp Hf (space group P6_3/mmc)", "change_of_net_moment_muB": 2.0}, "ground_state": {"method": "r²SCAN", "program": "dft", "energy_above_hull_meV_per_atom": 0, "magnetic_order": "none"}, "notes_on_the_results": {"notes": ["Those differ slightly, which adds to the error of any difference between the runs, and can by itself fail a check.", "Of the sites that DFT relaxed, the cheapest is Hf2.", "Relaxing moves the nearest atoms: 6 O by between 0.64 Å inwards and 0.43 Å outwards. That counts only the distance from the site, and the whole move is up to 1.20 Å. The distances that shorten by 0.4 Å or more, to under 3.6 Å, are 1 Hf–O from 2.97 to 2.19 Å, 1 O–O from 2.67 to 1.34 Å, 1 Lu–O from 4.27 to 3.24 Å, 1 Lu–O from 4.39 to 3.36 Å, 1 O–O from 3.35 to 2.90 Å, 1 O–O from 3.77 to 3.16 Å and 1 more, which may include new bonds.", "The crystal's gap in r²SCAN is 5.04 eV, and the vacancy leaves 1.0 empty states in it, about 0.8 eV above the valence band, and 1.0 empty states in it, about 1.1 eV above the valence band. Its filled levels lie up to about 0.1 eV above the valence band.", "Many real oxides, nitrides and halides trap a hole on one or two anions beside a cation's vacancy, and a functional without exact exchange tends to spread it. So such a vacancy's empty levels may lie much deeper in the gap, and nothing here shows that it is a shallow acceptor.", "A learned potential (PET-OMat) gave DFT its first guesses. It also pushed the atoms around this vacancy to look for other minima, and the lowest that it reached in that way led DFT to the form that counts. Such a search can miss a still lower one. 19 further starting structures for DFT had a new bond or two between the vacancy's anions, or one anion moved into the empty site. Those gave no clearly lower form. Also relaxed: Hf2 from a starting structure with an anion in the empty site, 0.07 eV higher (its largest move is O's 1.18 Å, its shortest new contact is O–O at 1.45 Å and its highest filled level lies about 0.8 eV above the valence band); Hf2 from a starting structure with an anion in the empty site, 0.16 eV higher (its largest move is O's 2.07 Å, its shortest new contact is O–O at 1.44 Å and its highest filled level lies about 0.6 eV above the valence band); Hf1 from a starting structure with an anion in the empty site, 0.24 eV higher (its largest move is O's 1.89 Å, its shortest new contact is O–O at 1.46 Å and its highest filled level lies about 0.7 eV above the valence band); Hf2 from a starting structure with an anion in the empty site, 0.28 eV higher; Hf1 from a pushed guess, 0.36 eV higher; Hf1 from a starting structure with an anion in the empty site, 0.43 eV higher; Hf2 from a starting structure with bonded anions, 0.45 eV higher; Hf2 from a starting structure with bonded anions, 0.48 eV higher; Hf1 from a starting structure with an anion in the empty site, 0.51 eV higher; Hf1 from a starting structure with bonded anions, 0.54 eV higher; Hf1 from a starting structure with bonded anions, 0.54 eV higher; Hf2 from a starting structure with bonded anions, 0.57 eV higher; and 7 more."]}, "run_times": {"this_property": ["The learned potential PET-OMat, relaxations of a supercell with a vacancy (113 atoms, 2 defect positions): 2.6 min on 16 vCPUs (AMD EPYC).", "r²SCAN relaxation in a fixed cell, 32 runs (4 k-points): from 45 s (113 atoms, 7 steps) to 7.6 min (113 atoms, spin-polarised, 10 steps) on 16 vCPUs, summing to 1.7 h.", "r²SCAN single point, 54 runs (113 atoms): from 37 s (4 k-points, spin-polarised) to 7.4 min (12 k-points, spin-polarised) on 16 vCPUs, summing to 96 min.", "r²SCAN single point, 2 runs (19 atoms): 17 s (24 k-points) and 60 s (72 k-points) on 4 vCPUs (Intel Xeon).", "r²SCAN single point, 6 runs (113 atoms, 4 k-points, spin-polarised): 7.7 to 13 min each on 16 vCPUs (Intel Xeon), summing to 61 min.", "Together these used 70 vCPU-hours.", "Its runs, timed or not, include those on the perfect crystal, but not any shared ones behind its element's energy."]}}